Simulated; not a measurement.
{"formula": "Li2B10H10", "space_group": "P6_422", "property": "spin–orbit splittings at the band edges", "method": {"name": "r²SCAN with spin–orbit coupling", "program": "dft", "known_error": "In our tests on 11 semiconductors with no atom heavier than tellurium, r²SCAN's split-off energies were typically 5% under the measured ones (in Carrier and Wei, arXiv:cond-mat/0403409), while its gaps are usually too narrow, and its spin splittings have had only one test against measurement (Sakano et al., arXiv:1205.3005)."}, "notes": ["The bands, and so the gap, were made self-consistent with spin–orbit coupling, with no atom moved.", "The remaining notes are on the crystal's structure and ground state.", "The gap in r²SCAN is typically 20 to 30% too narrow, by our tests."], "structure": {"cell": {"a": 7.033, "c": 14.694}, "sites": [["Li", "6f", 0.5, 0, 0.2446], ["B", "6i", 0.3486, 0.6972, 0], ["B", "12k", 0.1215, 0.4902, 0.2517], ["B", "12k", 0.1245, 0.3925, 0.3668], ["H", "6i", 0.2504, 0.5008, 0], ["H", "12k", 0.0886, 0.2711, 0.6033], ["H", "12k", 0.1931, 0.4626, 0.1823]], "relaxed_in": "r²SCAN", "starting_structure": "a measured one, of the deuterated compound, from the Crystallography Open Database"}, "values": {"r²SCAN_gap_without_the_coupling_eV": 5.32, "r²SCAN_gap_with_the_coupling_eV": 5.32, "valence_top_at": "A", "conduction_bottom_at": "H", "valence_spin_splitting_meV": 0, "valence_spin_splitting_coefficient_α_eV_Å": "under 0.05", "conduction_spin_splitting_meV": 0}, "ground_state": {"method": "r²SCAN", "program": "dft", "energy_above_hull_meV_per_atom": 63, "magnetic_order": "none"}, "notes_on_the_results": {"notes": ["Without the coupling, neither edge is a threefold level that lies clear of the other bands, so no split-off energy is given.", "Spins at the valence edge: the band's two branches lie within 1 meV of each other. Near A they have no splitting that is linear in k, or one with a coefficient under 0.05 eV Å.", "Spins at the conduction edge: the band's two branches lie within 1 meV of each other. The edge is a valley away from the k-points at which time reversal makes them meet, so it has no linear coefficient."]}, "run_times": {"this_property": ["r²SCAN+SOC single point with band energies (66 atoms, 32 k-points, with a search for the band edges over many further k-points): 95 s on 16 vCPUs (AMD EPYC)."]}}